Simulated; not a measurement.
{"formula": "Pd2PtAl", "space_group": "I4/mcm", "property": "plasma frequency and Fermi velocity", "method": {"name": "r²SCAN", "program": "The DFT code and BoltzTraP2 26.3.1", "known_error": "In our tests on 28 metals, its plasma frequencies missed the measured ones by 13% in the median and were mostly too high, most of all in the magnets Fe and FeSn, at 1.7 and 2.6 times the measured."}, "notes": ["BoltzTraP2 interpolated the bands from 1063 irreducible k-points. The sums over the Fermi surface are at 300 K, without spin–orbit coupling. The plasma frequency is Drude's, unscreened. All electrons are taken to have one mean free path λ, which isn't calculated. Correlations that make electrons heavier are left out."], "structure": {"cell": {"a": 5.389, "c": 8.025}, "sites": [["Pd", "8h", 0.2005, 0.7005, 0], ["Pt", "4a", 0, 0, 0.25], ["Al", "4b", 0, 0.5, 0.25]], "relaxed_in": "r²SCAN", "starting_structure": "a calculated one, made by putting other elements into a structure from the Materials Project or the Crystallography Open Database and relaxing it with the learned potential PET-OMat"}, "values": {"plasma_frequency_eV": 4.86, "rms_fermi_velocity_1e5_m_per_s": 4.79, "resistivity_times_mean_free_path_1e-16_ohm_m2": 10.9, "lowest_plasma_frequency_eV": 4.8, "highest_plasma_frequency_eV": 4.89, "resistivity_times_mean_free_path_along_best_axis_1e-16_ohm_m2": 10.8, "resistivity_times_mean_free_path_along_worst_axis_1e-16_ohm_m2": 11.2}, "ground_state": {"method": "r²SCAN", "program": "dft", "energy_above_hull_meV_per_atom": 10, "magnetic_order": "none"}, "notes_on_the_results": {"notes": ["The plasma frequency is 4.89 eV in the ab plane and 4.80 along c, with a root mean square of 4.86. On their own k-mesh, these sums have 0.57 states per eV and atom at the Fermi level.", "The resistivity times λ is 10.8 × 10⁻¹⁶ Ω m² in the ab plane and 11.2 along c, with a harmonic mean of 10.9."]}, "run_times": {"this_property": ["r²SCAN single point with band energies, 2 runs (8 atoms, 400 k-points): 15 s (bands at 66 k-points) and 19 s (bands at 163 k-points) on 4 vCPUs (AMD EPYC).", "r²SCAN single point with band energies, 5 runs (8 atoms, 400 k-points): from 10 s (bands at 320 k-points) to 18 s (bands at 1,063 k-points) on 16 vCPUs (AMD EPYC), summing to 63 s.", "BoltzTraP2, band interpolation and Boltzmann transport, 4 runs (8 atoms, 5 bands): from 7 s (66 irreducible k-points) to 14 s (1,063 irreducible k-points) on 4 vCPUs (AMD EPYC), summing to 39 s.", "Together these used 22 vCPU-minutes."]}}